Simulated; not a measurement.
{"formula": "MnFePt6", "space_group": "P4/mmm", "property": "magnetocrystalline anisotropy and orbital moments", "method": {"name": "r²SCAN with spin–orbit coupling, in the projected form, by second variation, summed by tetrahedra", "program": "dft", "known_error": "On 20 ferromagnetic metals in our tests, given their measured structures and orders, it had the measured easy direction for 16 and the anisotropy constant within a factor of two for 10, but another order can reverse its sign. r²SCAN has no unique form for spins that can tilt. On 60 random magnets with small cells, in the DFT code but with smearing, older PAW data and coarser k-meshes, the spin–orbit part in its multicollinear form, which we trust less, differed from the projected form's by a median of 21%, and had the other sign for 6. In the projected form, second variation came within 10% of self-consistent runs for 56 of the 58 of those that had both."}, "notes": ["With so heavy an element, second variation can be a third off a self-consistent result.", "The anisotropy is for 0 K, and includes the dipolar energy. We haven't tested the orbital moments against measurements.", "An element's sites are numbered as they come in the structure.", "The remaining notes are on the crystal's structure and ground state.", "r²SCAN can give a metal moments that are too large, or that the real one lacks, and can choose the wrong order."], "structure": {"cell": {"a": 3.896, "c": 7.818}, "sites": [["Mn", "1a", 0, 0, 0], ["Fe", "1b", 0, 0, 0.5], ["Pt", "1c", 0.5, 0.5, 0], ["Pt", "1d", 0.5, 0.5, 0.5], ["Pt", "4i", 0, 0.5, 0.2539]], "relaxed_in": "r²SCAN", "starting_structure": "a calculated one from the Alexandria database"}, "values": {"anisotropy_constant_MJ_per_m3": -1.04, "anisotropy_energy_meV_per_magnetic_atom": -0.39, "easy_plane_at_right_angles_to": "c", "direction_is_clear_of_the_k_point_error": true, "field_that_turns_it_out_of_the_plane_T": 2.7, "spin_magnetisation_T": 0.96, "orbital_moments_μB": {"spins along c": {"Mn": 0.022, "Fe": 0.069, "Pt1": 0.05, "Pt2": 0.084, "Pt3": 0.058}, "spins along a": {"Mn": 0.027, "Fe": 0.061, "Pt1": 0.045, "Pt2": 0.066, "Pt3": 0.064}}}, "ground_state": {"method": "r²SCAN", "program": "dft", "energy_above_hull_meV_per_atom": 0, "magnetic_order": "ferromagnetic"}, "notes_on_the_results": {"notes": ["Spin–orbit coupling is added to the collinear state by second variation. In r²SCAN the spin moments within atomic spheres are Mn 4.11, Fe 3.59, Pt1 0.34, Pt2 0.40, Pt3 0.38 μB. The magnetic atoms are taken to be those of Mn and Fe.", "The spins lie in the plane at right angles to c. Along c they cost 0.387 meV per magnetic atom more, so K = −1.04 MJ/m³, to within about 0.13 from the k-points and how they are summed. Within the plane, a is easier than [110] by 0.058 meV per magnetic atom.", "In meV per magnetic atom, the energy along a less that along c is made of −0.326 from spin–orbit coupling in second variation with smearing, −0.061 from removing the smearing and +0.000 from the dipolar fields between the atoms (without a sample's shape). Half the change in each element's spin–orbit energy is Mn +0.036, Fe +0.043, Pt −0.241. That splits what two elements cause together equally between them, and would add up to the first part if second order were exact. Here the shares add up to −0.162, which is far from it, so they are at best a rough guide to which element causes the anisotropy.", "Orbital moments are means over a site's atoms, projected on orthogonalised (Löwdin) atomic orbitals, in second variation, and positive where parallel to the atom's spin.", "As a magnet it has no easy axis, and so no magnetic hardness.", "The dipolar part is summed over the spin density of the run without spin–orbit coupling. It leaves out each atom's field on itself, taking an atom to be all the points that lie nearest to it.", "In its projected form, r²SCAN sees the spin density only along the direction that is being tested, so a tilt of the spins away from that direction has no exchange field.", "By the DFT code's own check, second variation's spin–orbit part may be off even in sign, through terms of higher order in the coupling or too coarse a k-mesh.", "The finest k-mesh has 11,664 points. The directions' energies are summed on it by tetrahedra, which have no smearing but converge more slowly with the k-mesh. The density, the spin and orbital moments and the elements' shares have a Gaussian smearing of 0.1 eV. The PAW data and the cutoff, of 627 eV, are the defaults of the DFT code."]}, "run_times": {"this_property": ["r²SCAN single point (8 atoms, 432 k-points, spin-polarised): 44 s on 4 vCPUs (Intel Xeon).", "NumPy and SciPy, dipolar sum over the spin density: 7 s on 4 vCPUs (Intel Xeon).", "r²SCAN single point with force-theorem magnetic anisotropy, continued from the converged state, 2 runs (8 atoms, 432 k-points, spin-polarised): 6.3 min (3,456-point k-mesh for the non-self-consistent bands) and 12 min (11,664-point k-mesh for the non-self-consistent bands) on 4 vCPUs (Intel Xeon).", "Together these used 75 vCPU-minutes."]}}